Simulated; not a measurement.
{"formula": "Cd3(CO3)(SeO3)(OH)2", "space_group": "Pnma", "property": "spin–orbit splittings at the band edges", "method": {"name": "r²SCAN with spin–orbit coupling", "program": "dft", "known_error": "In our tests on 11 semiconductors with no atom heavier than tellurium, r²SCAN's split-off energies were typically 5% under the measured ones (in Carrier and Wei, arXiv:cond-mat/0403409), while its gaps are usually too narrow, and its spin splittings have had only one test against measurement (Sakano et al., arXiv:1205.3005)."}, "notes": ["The bands, and so the gap, were made self-consistent with spin–orbit coupling, with no atom moved.", "The crystal has an inversion, which with time reversal keeps every level twofold, so no band's spins are split.", "Coordinates of k are in the reciprocal axes of the conventional cell.", "The remaining notes are on the crystal's structure and ground state.", "The gap in r²SCAN+rVV10 is typically 20 to 30% too narrow, by our tests."], "values": {"r²SCAN_gap_without_the_coupling_eV": 3.77, "r²SCAN_gap_with_the_coupling_eV": 3.77, "valence_top_at": "near k = (0, 0, 0.33)", "conduction_bottom_at": "Γ", "valence_spin_splitting_meV": 0, "valence_spin_splitting_coefficient_α_eV_Å": 0, "conduction_spin_splitting_meV": 0, "conduction_spin_splitting_coefficient_α_eV_Å": 0}, "structure": {"cell": {"a": 6.519, "b": 10.455, "c": 10.305}, "sites": [["Cd", "4c", 0.2547, 0.25, 0.1237], ["Cd", "8d", 0.0288, 0.5456, 0.3323], ["H", "8d", 0.1391, 0.0087, 0.0927], ["C", "4c", 0.1253, 0.25, 0.8518], ["Se", "4c", 0.2498, 0.25, 0.4751], ["O", "4c", 0.0468, 0.25, 0.7367], ["O", "4c", 0.3828, 0.25, 0.3346], ["O", "8d", 0.0738, 0.1293, 0.4594], ["O", "8d", 0.1622, 0.1435, 0.9095], ["O", "8d", 0.2078, 0.0362, 0.1709]], "relaxed_in": "r²SCAN+rVV10", "starting_structure": "a measured one from the Crystallography Open Database"}, "ground_state": {"method": "r²SCAN+rVV10", "program": "dft", "energy_above_hull_meV_per_atom": 0, "magnetic_order": "none"}, "notes_on_the_results": {"notes": ["Without the coupling, neither edge is a threefold level that lies clear of the other bands, so no split-off energy is given."]}, "run_times": {"this_property": ["r²SCAN single point (60 atoms, 16 k-points): 31 s on 4 vCPUs (Intel Xeon).", "r²SCAN single point (60 atoms, 54 k-points): 18 s on 16 vCPUs (AMD EPYC).", "r²SCAN single point with band energies, 2 runs (60 atoms, 16 k-points): 14 s (bands at 11 k-points) and 38 s (bands at 48 k-points) on 16 vCPUs (AMD EPYC).", "r²SCAN+SOC single point with band energies (60 atoms, 16 k-points, with a search for the band edges over many further k-points): 59 s on 16 vCPUs (AMD EPYC).", "Together these used 36 vCPU-minutes."]}}